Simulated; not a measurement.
{"formula": "HfZrCoIr", "space_group": "F-43m", "property": "magnetocrystalline anisotropy and orbital moments", "method": {"name": "r²SCAN with spin–orbit coupling, by second variation with a local stand-in for r²SCAN's exchange–correlation kernel in the spins' response", "program": "dft", "known_error": "We haven't tested its orbital moments against measurements."}, "notes": ["Orbital moments are means over a site's atoms, within atomic spheres, in second variation, and positive where parallel to the atom's spin.", "The finest k-mesh has 512 points, with 50 empty bands and a smearing of 0.1 eV.", "The remaining notes are on the crystal's structure and ground state.", "r²SCAN puts the magnetic metals Cr, Fe and Co too low in energy beside many of their compounds, so one that has been made can seem unstable, most of all where that element is among its competing phases.", "r²SCAN can give a metal moments that are too large, or that the real one lacks, and can choose the wrong order."], "caution": "The crystal's structure or ground state is in some doubt; see the notes after the results.", "structure": {"cell": {"a": 6.49}, "sites": [["Hf", "4a", 0, 0, 0], ["Zr", "4b", 0.5, 0.5, 0.5], ["Co", "4c", 0.25, 0.25, 0.25], ["Ir", "4d", 0.75, 0.75, 0.75]], "relaxed_in": "r²SCAN", "starting_structure": "a calculated one from the Alexandria database"}, "values": {"anisotropy_constant_MJ_per_m3": null, "spin_magnetisation_T": 0.3, "orbital_moments_μB": {"spins along a": {"Hf": -0.005, "Co": 0.059, "Ir": 0.032}}}, "ground_state": {"method": "r²SCAN", "program": "dft", "energy_above_hull_meV_per_atom": 7, "magnetic_order": "ferromagnetic", "kind_of_order_is_decided_in_this_method": false}, "notes_on_the_results": {"notes": ["Spin–orbit coupling is added to the collinear state by second variation. In r²SCAN the spin moments within atomic spheres are Hf −0.04, Co 1.70, Ir 0.29 μB.", "The crystal and its order are cubic, so to second order in the coupling no direction is favoured. The fourth-order constant that is left isn't calculated. In a metal it is usually some hundredths of a MJ/m³, but can be much more where an atom has a large orbital moment.", "The remaining notes are on the crystal's structure and ground state.", "The magnetic order is undecided, since the lowest states are too close to rank with confidence."]}, "run_times": {"this_property": ["r²SCAN single point with force-theorem magnetic anisotropy (4 atoms, 8×8×8 k-mesh, spin-polarised): 38 s on 4 vCPUs (AMD EPYC)."]}}